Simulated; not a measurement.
{"formula": "Ni5P", "space_group": "C2/m", "property": "Bader charges", "method": {"name": "r²SCAN, with Bader's analysis of the density", "program": "our DFT code", "known_error": "In our tests on over 100 crystals, our DFT code's and VASP's mean charges of an element differed by 0.01 e in the median, and by about 0.3 e at most, in perchlorates, where our DFT code's match a calculation with all the electrons."}, "notes": ["A Bader charge is not an oxidation state: in a salt it's usually smaller, and in an alloy it also counts how the atoms share the space.", "Our own script averages the atoms' charges, and gives any maximum of the density on a bond between two like atoms of a non-metal or metalloid to those atoms.", "Electrons between the atoms, as in an electride, count as an atom's unless the density has a maximum there."], "caution": "The crystal's structure or ground state is in some doubt; see the notes after the results.", "values": {"mean_charges_e": {"Ni": 0.05, "P": -0.24}, "mean_basin_volumes_Å3": {"Ni": 10.2, "P": 11.8}}, "structure": {"cell": {"a": 4.907, "b": 6.896, "c": 7.522, "beta": 98.43}, "sites": [["Ni", "4g", 0, 0.1836, 0], ["Ni", "4i", 0.2564, 0, 0.5076], ["Ni", "4i", 0.3528, 0, 0.8512], ["Ni", "8j", 0.0349, 0.2395, 0.6738], ["P", "4i", 0.2246, 0, 0.2119]], "relaxed_in": "r²SCAN", "starting_structure": "a calculated one, made by putting other elements into a structure from the Materials Project or the Crystallography Open Database and relaxing it with the learned potential PET-OMat"}, "ground_state": {"method": "r²SCAN", "program": "our DFT code", "energy_above_hull_meV_per_atom": 61, "magnetic_order": "ferromagnetic"}, "notes_on_the_results": {"notes": ["The remaining notes are on the crystal's structure and ground state.", "DFT often gives a metal weak moments that the real one lacks, so this one's may not be real."]}, "run_times": {"this_property": ["Our DFT code, r²SCAN single point with Bader charges (12 atoms, 720 k-points, spin-polarised): 3.4 min on 16 vCPUs (AMD EPYC)."]}}